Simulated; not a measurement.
{"formula": "RhCu2Zn3", "space_group": "Cmmm", "property": "Bader charges", "method": {"name": "r²SCAN, with Bader's analysis of the density", "program": "our DFT code", "known_error": "In our tests on over 100 crystals, our DFT code's and VASP's mean charges of an element differed by 0.01 e in the median, and by about 0.3 e at most, in perchlorates, where our DFT code's match a calculation with all the electrons."}, "notes": ["Sites are numbered by element in the order of the structure's list, and are given only where an element's atoms differ by 0.05 e or more.", "A Bader charge is not an oxidation state: in a salt it's usually smaller, and in an alloy it also counts how the atoms share the space.", "Our own script averages the atoms' charges, and gives any maximum of the density on a bond between two like atoms of a non-metal or metalloid to those atoms.", "Electrons between the atoms, as in an electride, count as an atom's unless the density has a maximum there."], "values": {"mean_charges_e": {"Rh": -0.59, "Cu": -0.11, "Zn": 0.27}, "charges_of_unlike_sites_e": {"Cu1": -0.01, "Cu2": -0.18, "Cu3": -0.13}, "mean_basin_volumes_Å3": {"Rh": 16.5, "Cu": 12.6, "Zn": 11.7}}, "structure": {"cell": {"a": 3.933, "b": 11.832, "c": 6.607}, "sites": [["Rh", "4i", 0, 0.3397, 0], ["Cu", "2a", 0, 0, 0], ["Cu", "2d", 0, 0, 0.5], ["Cu", "4j", 0, 0.3357, 0.5], ["Zn", "4l", 0, 0.5, 0.2555], ["Zn", "8n", 0, 0.1685, 0.2521]], "relaxed_in": "r²SCAN", "starting_structure": "a calculated one from the Alexandria database"}, "ground_state": {"method": "r²SCAN", "program": "our DFT code", "energy_above_hull_meV_per_atom": 47, "magnetic_order": "none"}, "run_times": {"this_property": ["Our DFT code, r²SCAN single point with Bader charges (12 atoms, 540 k-points): 51 s on 4 vCPUs (AMD EPYC)."]}}